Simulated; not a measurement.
{"formula": "ScHfZnAl", "space_group": "F-43m", "property": "plasma frequency and Fermi velocity", "method": {"name": "r²SCAN", "program": "The DFT code and BoltzTraP2 26.3.1", "known_error": "In our tests on 28 metals, its plasma frequencies missed the measured ones by 13% in the median and were mostly too high, most of all in the magnets Fe and FeSn, at 1.7 and 2.6 times the measured."}, "notes": ["BoltzTraP2 interpolated the bands from 624 irreducible k-points. The sums over the Fermi surface are at 300 K, without spin–orbit coupling. The plasma frequency is Drude's, unscreened. All electrons are taken to have one mean free path λ, which isn't calculated. Correlations that make electrons heavier are left out."], "values": {"plasma_frequency_eV": 2.86, "rms_fermi_velocity_1e5_m_per_s": 3.54, "resistivity_times_mean_free_path_1e-16_ohm_m2": 23.9}, "structure": {"cell": {"a": 6.652}, "sites": [["Sc", "4a", 0, 0, 0], ["Hf", "4b", 0.5, 0.5, 0.5], ["Zn", "4c", 0.25, 0.25, 0.25], ["Al", "4d", 0.75, 0.75, 0.75]], "relaxed_in": "r²SCAN", "starting_structure": "a calculated one from the Alexandria database"}, "ground_state": {"method": "r²SCAN", "program": "dft", "energy_above_hull_meV_per_atom": 107, "magnetic_order": "none"}, "notes_on_the_results": {"notes": ["On their own k-mesh, these sums have 0.46 states per eV and atom at the Fermi level."]}, "run_times": {"this_property": ["r²SCAN single point with band energies, 7 runs (4 atoms, 9×9×9 k-mesh): from 8 s (bands at 45 k-points) to 25 s (bands at 624 k-points) on 4 vCPUs (Intel Xeon), summing to 2.0 min.", "BoltzTraP2, band interpolation and Boltzmann transport, 4 runs (4 atoms, 3 bands): from 6 s (45 irreducible k-points) to 13 s (624 irreducible k-points) on 4 vCPUs (AMD EPYC), summing to 34 s.", "Together these used 10 vCPU-minutes."]}}